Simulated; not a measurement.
{"property": "formation energy and charge levels of a defect in a 2D semiconductor or insulator", "host": "monolayer PtS₂ (1T)", "formula": "PtS2", "defect": "Y on a site of S", "symbol": "Y_S", "series": ["Atoms on a site of S, in monolayer PtS₂, with what is put in changing", "Monolayers with Y on the site of an anion, with the host changing"], "method": "Plane-wave PAW DFT in our DFT code, on a free-standing monolayer that repeats only in its plane, with no symmetry and no vibrations. r²SCAN+rVV10 made 88 rough relaxations in a cell of 36 sites at one k-point, from different sites, remade bonds, random moves and net spins, and from the lowest neutral shapes among 120 relaxations in a learned potential. The search had no starts from the learned potential PET-MAD. In 3,051 other cases its starts gave a neutral form over 0.1 eV (4% of a typical gap) below the other first starts' in 1.0%, and such a form of another defect in 2.4%. That test covered only neutral states. r²SCAN+rVV10 relaxed the lowest few at each charge in the main cell of 75 sites at Γ, and HSE06, which has no dispersion here, relaxed the lowest few of those, and each charge's shape at the next. r²SCAN+rVV10 also tried HSE06's lowest. rev-vdW-DF2 relaxed only r²SCAN+rVV10's lowest, or failing that HSE06's. Each of these three functionals has its own lattice, which is held. Forces were brought under 0.025 eV/Å. The charges from −2 to +2 were tried. The screened hybrid is a single point on HSE06's structure. It is r²SCAN with a share of exact exchange that follows the sheet's calculated screening, from 7% at short range to 100% at long range. Spin–orbit coupling is only in the values that name it, which are single points with any moment along the normal. Each listed charge's lowest state in the main cell was tested by our DFT code's search for lower electronic states. A charged cell is corrected to a lone defect by our own form of the dielectric-slab correction (after Komsa and others, Phys. Rev. X 4, 031044), with r²SCAN+rVV10's static polarisabilities and the far atoms' potentials.", "lab_check_and_known_error": "This kind missed its lab check for levels, sites and ionisation energies, and passed it for the type of doping. The levels were measured by tunnelling in Mo and W dichalcogenides on substrates, while these sheets are free, and are themselves uncertain by 0.1 to 0.35 eV. With spin–orbit shifts added, HSE06's one-electron levels missed 21 measured depths by 0.30 eV on average (14% of the gap, against a mark of 10%), mostly by being shallower, and ordered 87% of clearly different pairs rightly. Its charge transition levels missed 12 by 0.29 eV (15%), the screened hybrid's by 0.27 (14%), and both ordered only 55% rightly. HSE06 had the measured type of doping in 24 of 26 cases, and the site, shape or spin in 10 of 14, some of them measured on thicker crystals, and two hosts' ionisation energies missed by 3% on average. Before doubtful measurements were set aside those were 25 of 29, 10 of 15 and, for three hosts, 6%. No formation energy was checked against a measurement. In r²SCAN+rVV10, and mostly in Mo and W dichalcogenides, a cell about twice as large moved formation energies and levels by 0.02 eV on average (under 1% of the mean energy or gap), though a shallow carrier's can move by 0.2. In that functional VASP repeated 49 formation energies to 0.02 eV on average (0.7% of their mean size), and 99 levels to under 0.01 eV (0.3% of the gap). In 59 cases from across this kind, a search with three times the starts found an HSE06 state that was over 0.1 eV lower (4% of a typical gap) at 10 of 195 charges, by up to 0.85 eV, though at none in a Mo or W dichalcogenide.", "definitions": "A defect counts as named while its guests stay near their sites and no other atom leaves its own by most of a bond. Other defects of the same atoms, such as swaps, weren't searched in full. Charge transition levels are thermodynamic, between the lowest shapes and spins found at each charge, and include the weakly screened energy of charging a sheet in vacuum. Of the band gaps, only the screened hybrid's and G₀W₀'s have that energy too, so a level just beyond another method's edge (a negative depth) can be inside a free sheet's gap. The screened hybrid's depths can be a few tenths of an eV too large, as its gap is mostly wider than G₀W₀'s and lacks spin–orbit coupling. A substrate or a dielectric would narrow the gap, and make donors and acceptors shallower. A carrier spreads over the cell if its mean weight on the outer half of the atoms is over 60% of that on all. A charge that is only such a carrier isn't counted, and a method that doesn't hold a charge has no value for its levels. A defect that is positive at mid-gap acts as a donor, and one that is negative as an acceptor, while a neutral one may still be a deep trap. There two charges are given where a level lies within 0.1 eV, and a neutral defect's spread carrier counts as given up. The screening length is 2π times the in-plane polarisability. One-electron levels are Kohn–Sham eigenvalues above that method's valence band, aligned by the far atoms with no charge correction. They're among the ten bands on either side of the last filled one, less those that spread over the cell. Without spin or spin–orbit coupling each holds two electrons. HSE06's solid reservoirs have r²SCAN+rVV10's cells, which are scaled to its own minimum unless they hold layers, chains or molecules. In a limit that is rich in one of the host's elements, the monolayer sets the other's, and no further compound is considered. A method in which the monolayer is unstable against its elements has no such limits. Heights count from the bent sheet, and nearest atoms are in Å from the defect's middle, with z along the normal. Moments are Hirshfeld's. A small v is a vacancy.", "notes": ["HSE06 suits metals poorly, so its formation energies that rest on metallic Pt are less sure, though the levels don't rest on that. In HSE06, r²SCAN+rVV10 and rev-vdW-DF2 that metal has a cohesion of about 4.9, 6.1 and 5.9 eV an atom.", "Y_S(+2) fits the model of its charge poorly, so its correction is less sure.", "Y_S(-1) is counted, in r²SCAN+rVV10 and the runs that start from it, with a net spin of 2 μB and another shape. There: One Pt lies 1.67 Å along the normal and 0.32 Å sideways from a site of Pt, with 3 S at 2.24, 2.30 and 2.40 Å and 1 Y at 2.63 Å. From it, that site's other neighbours are 2 S at 3.65 and 3.84 Å. One Y lies 0.80 Å along the normal and 0.69 Å sideways from a site of Pt, with 5 Pt at 2.63, 3.01 (×2), 3.60 and 3.68 Å and 4 S at 2.68, 2.71, 2.87 and 3.00 Å. A site of S is empty, and around it Pt–Pt is 3.39 Å, against 3.52 Å in the perfect sheet. Those two sites are 2.38 Å apart.", "Y_S(-2) fits the model of its charge poorly, so its correction is less sure.", "In the screened hybrid the charge -2 is stable over less than 0.15 eV, which is within the method's error."], "host_values": {"lattice_constants_Å": {"HSE06": [3.525], "r²SCAN+rVV10": [3.524], "rev-vdW-DF2": [3.551]}, "bonds_in_HSE06_Å": {"Pt–S": [2.38]}, "band_gap_eV": {"HSE06": 2.69, "screened hybrid": 3.16, "r²SCAN+rVV10": 2.06, "rev-vdW-DF2": 1.76, "r²SCAN+rVV10 with spin–orbit coupling": 2.02, "G₀W₀ from r²SCAN, on HSE06's structure": 3.03}, "valence_band_from_the_vacuum_eV": {"HSE06": -7.02, "screened hybrid": -7.26, "r²SCAN+rVV10": -6.68, "rev-vdW-DF2": -6.56, "r²SCAN+rVV10 with spin–orbit coupling": -6.6}, "static_screening_length_in_r²SCAN+rVV10_Å": 37.1, "carriers_trapped_by_the_perfect_sheet": {"about": "In the same cells and methods, the sheet with no defect was searched for a pair of holes or of electrons that traps itself, from joined atoms and broken bonds, and in HSE06 for a single carrier, from a few distortions. A positive depth means that they are lower trapped than in the band, and a negative one that the state is metastable. No barrier to trapping was calculated, and none of this was checked against a measurement.", "states": [{"carriers": "an electron", "structure_in_HSE06": "No bond is made or broken. The largest moment is 0.37 μB, on Pt.", "transition": "(0/-1)", "below_the_conduction_band_eV": {"HSE06": -0.29, "screened hybrid": 0.0}}, {"carriers": "a hole", "structure_in_HSE06": "No bond is made or broken. The largest moment is 0.27 μB, on S.", "transition": "(+1/0)", "above_the_valence_band_eV": {"HSE06": -0.38}}]}, "formation_energy_eV_per_formula_unit": {"HSE06": -1.43, "r²SCAN+rVV10": -1.1, "rev-vdW-DF2": -0.99}}, "formation_energy_when_neutral_eV": {"from hcp Y and α-S": {"HSE06": -0.48, "r²SCAN+rVV10": -0.54, "rev-vdW-DF2": -0.47}, "on the two limits": "They are lower bounds, since a guest's own compounds with the host's elements may form first, which can raise them by several eV.", "Pt-rich, with Y from hcp Y": {"HSE06": -1.19, "r²SCAN+rVV10": -1.09, "rev-vdW-DF2": -0.97}, "S-rich, with Y from hcp Y": {"HSE06": -0.48, "r²SCAN+rVV10": -0.54, "rev-vdW-DF2": -0.47}}, "charge_with_the_Fermi_level_at_mid_gap": {"HSE06": "0", "screened hybrid": "0", "r²SCAN+rVV10": "0", "rev-vdW-DF2": "0"}, "charges_stable_within_the_gap": {"HSE06": [1, 0, -1], "screened hybrid": [1, 0, -1, -2]}, "charge_transition_levels": [{"transition": "(+2/+1)", "from_the_vacuum_eV": {"HSE06": -7.45, "screened hybrid": -7.46, "r²SCAN+rVV10": -7.4, "rev-vdW-DF2": -7.36, "r²SCAN+rVV10 with spin–orbit coupling": -7.38}, "above_the_valence_band_eV": {"HSE06": -0.44, "screened hybrid": -0.2, "r²SCAN+rVV10": -0.72, "rev-vdW-DF2": -0.8, "r²SCAN+rVV10 with spin–orbit coupling": -0.78}, "below_the_conduction_band_eV": {"HSE06": 3.12, "screened hybrid": 3.36, "r²SCAN+rVV10": 2.78, "rev-vdW-DF2": 2.56, "r²SCAN+rVV10 with spin–orbit coupling": 2.8}, "notes_on_the_results": {"caution": ["In HSE06 the perfect sheet's own level for trapped holes is deeper than this one or within 0.2 eV of it, so in this step the defect holds them little better, if at all."]}}, {"transition": "(+1/0)", "from_the_vacuum_eV": {"HSE06": -6.19, "screened hybrid": -6.18, "r²SCAN+rVV10": -6.1, "rev-vdW-DF2": -6.09, "r²SCAN+rVV10 with spin–orbit coupling": -6.12}, "above_the_valence_band_eV": {"HSE06": 0.83, "screened hybrid": 1.08, "r²SCAN+rVV10": 0.58, "rev-vdW-DF2": 0.47, "r²SCAN+rVV10 with spin–orbit coupling": 0.48}, "below_the_conduction_band_eV": {"HSE06": 1.86, "screened hybrid": 2.08, "r²SCAN+rVV10": 1.48, "rev-vdW-DF2": 1.29, "r²SCAN+rVV10 with spin–orbit coupling": 1.53}}, {"transition": "(0/-1)", "caution": "Some of these results are doubtful; see the notes after them.", "from_the_vacuum_eV": {"HSE06": -5.24, "screened hybrid": -5.17, "r²SCAN+rVV10": -5.07, "rev-vdW-DF2": -5.05, "r²SCAN+rVV10 with spin–orbit coupling": -5.03}, "above_the_valence_band_eV": {"HSE06": 1.77, "screened hybrid": 2.09, "r²SCAN+rVV10": 1.61, "rev-vdW-DF2": 1.52, "r²SCAN+rVV10 with spin–orbit coupling": 1.57}, "below_the_conduction_band_eV": {"HSE06": 0.91, "screened hybrid": 1.07, "r²SCAN+rVV10": 0.45, "rev-vdW-DF2": 0.24, "r²SCAN+rVV10 with spin–orbit coupling": 0.44}, "notes_on_the_results": {"caution": ["At the charge -1, r²SCAN+rVV10 has another shape or spin than HSE06, and rev-vdW-DF2 starts from that."]}}, {"transition": "(-1/-2)", "from_the_vacuum_eV": {"HSE06": -4.16, "screened hybrid": -4.21, "r²SCAN+rVV10": -4.15, "rev-vdW-DF2": -4.2, "r²SCAN+rVV10 with spin–orbit coupling": -4.11}, "above_the_valence_band_eV": {"HSE06": 2.86, "screened hybrid": 3.06, "r²SCAN+rVV10": 2.53, "rev-vdW-DF2": 2.36, "r²SCAN+rVV10 with spin–orbit coupling": 2.49}, "below_the_conduction_band_eV": {"HSE06": -0.17, "screened hybrid": 0.1, "r²SCAN+rVV10": -0.46, "rev-vdW-DF2": -0.6, "r²SCAN+rVV10 with spin–orbit coupling": -0.48}, "notes_on_the_results": {"caution": ["In HSE06 and the screened hybrid the perfect sheet's own level for trapped electrons is deeper than this one or within 0.2 eV of it, so in this step the defect holds them little better, if at all. At the charge -1, r²SCAN+rVV10 has another shape or spin than HSE06, and rev-vdW-DF2 starts from that."]}}], "agreement_of_the_methods": "HSE06, r²SCAN+rVV10 and rev-vdW-DF2 agree on the sign of the formation energy from the elements, and span 0.07 eV, or 13% of the largest. HSE06, screened hybrid, r²SCAN+rVV10 and rev-vdW-DF2 agree on its charge at mid-gap. From the vacuum, the 4 functionals' (+2/+1) levels span 0.10 eV, or 4% of HSE06's gap. From the vacuum, the 4 functionals' (+1/0) levels span 0.10 eV, or 4% of HSE06's gap. From the vacuum, the 4 functionals' (0/-1) levels span 0.19 eV, or 7% of HSE06's gap. From the vacuum, the 4 functionals' (-1/-2) levels span 0.06 eV, or 2% of HSE06's gap.", "states": [{"charge": 2, "method": "HSE06", "net_spin_μB": 1, "structure": "One Pt lies 1.55 Å along the normal and 0.35 Å sideways from a site of Pt, with 3 S at 2.23, 2.27 and 2.29 Å and 1 Y at 2.70 Å. From it, that site's other neighbours are 2 S at 3.57 and 3.82 Å. One Y lies 1.04 Å along the normal and 0.48 Å sideways from a site of Pt, with 4 S at 2.60 (×2), 2.95 and 3.15 Å and 5 Pt at 2.70, 3.23, 3.34, 3.61 and 3.64 Å. A site of S is empty, and around it Pt–Pt is 3.31 Å, against 3.53 Å in the perfect sheet. Those two sites are 2.37 Å apart.", "largest_moments_μB": ["S 0.24", "S 0.15", "Pt 0.10", "Y 0.08", "Pt 0.07", "S 0.05"], "Bader_charges_e": ["Pt +0.12", "Y +1.99"], "one_electron_levels_in_the_gap_eV": {"HSE06": ["0.03: up, filled, 75% on S, 25% on Pt", "0.20: up, filled, 66% on S, 31% on Pt", "1.41: up, empty, 50% on S, 48% on Pt", "1.67: up, empty, 51% on S, 47% on Pt", "2.59: up, empty, 57% on S, 38% on Pt, 5% on Y", "2.63: up, empty, 58% on S, 41% on Pt", "0.09: down, filled, 71% on S, 29% on Pt", "0.90: down, empty, 61% on S, 33% on Pt, 6% on Y", "1.52: down, empty, 50% on S, 49% on Pt", "2.02: down, empty, 56% on S, 42% on Pt", "2.61: down, empty, 57% on S, 39% on Pt", "2.64: down, empty, 57% on S, 40% on Pt"], "r²SCAN+rVV10 with spin–orbit coupling": ["0.06: filled", "0.14: filled", "0.38: empty", "0.82 (×2): empty", "1.07: empty", "1.29: empty", "1.88 (×2): empty", "1.93 (×2): empty"]}, "charge_correction_eV": 3.31, "nearest_atoms": ["Pt -0.64 0.56 -1.58", "Y -0.10 -0.01 1.00", "S -2.74 1.31 -1.55", "S 1.52 1.23 -1.41", "S -0.48 -1.72 -1.37", "Pt 1.34 -2.68 -0.10", "Pt 3.08 0.13 -0.04", "S -0.55 2.52 1.41", "S -2.53 -0.84 1.44", "S 3.12 -1.81 -1.31", "S -0.43 -3.67 1.18", "S 2.99 2.16 1.25", "Pt -2.26 -2.72 -0.01", "S 2.99 -3.79 1.15", "Pt 1.26 3.22 -0.01", "Pt -2.31 3.25 -0.06", "S 4.77 -0.85 1.25", "Pt -4.14 0.25 0.03"], "next_states_found": [{"higher_by_eV": {"HSE06": 0.01}, "net_spin_μB": 1, "structure": "One Y lies 0.90 Å outwards and 1.26 Å sideways from a site of S, with 3 S at 2.60 (×2) and 3.42 Å and 4 Pt at 2.80 (×2), 3.46 and 3.89 Å."}]}, {"charge": 1, "method": "HSE06", "net_spin_μB": 0, "structure": "One Pt lies 1.55 Å along the normal and 0.38 Å sideways from a site of Pt, with 3 S at 2.23, 2.27 and 2.29 Å and 1 Y at 2.70 Å. From it, that site's other neighbours are 2 S at 3.53 and 3.78 Å. One Y lies 1.00 Å along the normal and 0.59 Å sideways from a site of Pt, with 4 S at 2.63, 2.65, 2.91 and 3.09 Å and 5 Pt at 2.70, 3.12, 3.19 and 3.62 (×2) Å. A site of S is empty, and around it Pt–Pt is 3.19 Å, against 3.53 Å in the perfect sheet. Those two sites are 2.38 Å apart.", "Bader_charges_e": ["Pt +0.12", "Y +1.99"], "one_electron_levels_in_the_gap_eV": {"HSE06": ["0.08: filled, 70% on S, 30% on Pt", "0.50: filled, 64% on S, 31% on Pt, 5% on Y", "1.59: empty, 50% on Pt, 49% on S", "1.95: empty, 54% on S, 44% on Pt", "2.60: empty, 57% on S, 40% on Pt", "2.65: empty, 57% on S, 40% on Pt"], "r²SCAN+rVV10 with spin–orbit coupling": ["0.08 (×2): filled", "0.32 (×2): filled", "0.96 (×2): empty", "1.34 (×2): empty", "1.90 (×2): empty", "1.96 (×2): empty"]}, "charge_correction_eV": 0.88, "nearest_atoms": ["Pt -0.69 0.58 -1.61", "Y -0.01 -0.04 0.93", "S -2.79 1.33 -1.58", "S 1.49 1.21 -1.46", "S -0.49 -1.70 -1.42", "Pt 1.35 -2.64 -0.15", "Pt 3.01 0.09 -0.08", "S -0.56 2.49 1.36", "S -2.51 -0.81 1.39", "S -0.43 -3.64 1.15", "S 3.12 -1.82 -1.37", "S 2.94 2.14 1.21", "Pt -2.27 -2.70 -0.04", "Pt 1.23 3.21 -0.06", "S 2.97 -3.77 1.11", "Pt -2.33 3.25 -0.09", "S 4.73 -0.85 1.21", "Pt -4.16 0.26 0.02"], "next_states_found": [{"higher_by_eV": {"HSE06": 0.02}, "net_spin_μB": 0, "structure": "One Pt lies 1.23 Å along the normal and 0.35 Å sideways from a site of Pt, with 3 S at 2.25 (×2) and 2.32 Å and 1 Y at 2.62 Å. From it, that site's other neighbours are 2 S at 3.72 Å. One Y lies 0.16 Å beyond the sheet's outer plane of atoms, with 2 S at 2.61 Å and 5 Pt at 2.62, 3.39 (×2) and 3.87 (×2) Å. A site of S is empty, and around it Pt–Pt is 3.41 Å, against 3.53 Å in the perfect sheet. Those two sites are 2.38 Å apart. The sheet bends by 0.2 Å across the cell."}]}, {"charge": 0, "method": "HSE06", "net_spin_μB": 1, "structure": "One Pt lies 1.70 Å along the normal and 0.35 Å sideways from a site of Pt, with 3 S at 2.25, 2.31 and 2.40 Å and 1 Y at 2.63 Å. From it, that site's other neighbours are 2 S at 3.67 and 3.88 Å. One Y lies 0.80 Å along the normal and 0.55 Å sideways from a site of Pt, with 4 S at 2.63, 2.66, 2.83 and 3.00 Å and 5 Pt at 2.63, 3.15, 3.17, 3.58 and 3.63 Å. A site of S is empty, and around it Pt–Pt is 3.32 Å, against 3.53 Å in the perfect sheet. Those two sites are 2.37 Å apart.", "largest_moments_μB": ["Pt 0.48", "S -0.19", "S 0.19", "Pt 0.15", "S 0.15", "Pt -0.11", "S 0.06"], "Bader_charges_e": ["Pt -0.01", "Y +1.97"], "one_electron_levels_in_the_gap_eV": {"HSE06": ["0.37: up, filled, 62% on S, 37% on Pt", "0.65: up, filled, 59% on S, 37% on Pt", "0.87: up, filled, 54% on S, 44% on Pt", "1.95: up, empty, 53% on S, 44% on Pt", "0.04: down, filled, 72% on S, 27% on Pt", "0.41: down, filled, 62% on S, 36% on Pt", "0.70: down, filled, 58% on S, 39% on Pt", "1.92: down, empty, 51% on S, 46% on Pt", "2.20: down, empty, 51% on Pt, 47% on S"], "r²SCAN+rVV10 with spin–orbit coupling": ["0.04: filled", "0.30 (×2): filled", "0.53: filled", "0.58: filled", "0.82: filled", "1.31: empty", "1.37: empty", "1.47: empty"]}, "nearest_atoms": ["Pt -0.66 0.56 -1.76", "Y -0.04 -0.01 0.73", "S -2.73 1.40 -1.52", "S 1.51 1.29 -1.49", "Pt 1.31 -2.72 -0.13", "Pt 3.02 0.13 -0.10", "S -0.51 -1.82 -1.40", "S -2.48 -0.84 1.37", "S -0.56 2.50 1.35", "S 3.07 -1.82 -1.34", "S -0.46 -3.72 1.16", "S 2.96 2.17 1.19", "Pt -2.28 -2.76 -0.03", "S 2.98 -3.79 1.14", "Pt 1.24 3.24 -0.05", "S 4.73 -0.84 1.19", "Pt -2.34 3.28 -0.05", "Pt -4.13 0.25 0.00"], "next_states_found": [{"higher_by_eV": {"HSE06": 0.29}, "net_spin_μB": 3, "structure": "One Pt lies 1.84 Å along the normal and 0.13 Å sideways from a site of Pt, with 3 S at 2.26 and 2.33 (×2) Å and 1 Y at 2.73 Å. From it, that site's other neighbours are 2 S at 3.90 Å. One Y lies 0.78 Å along the normal and 0.66 Å sideways from a site of Pt, with 4 S at 2.68 (×2) and 2.92 (×2) Å and 5 Pt at 2.73, 3.05 (×2) and 3.66 (×2) Å. A site of S is empty, and around it Pt–Pt is 3.42 Å, against 3.53 Å in the perfect sheet. Those two sites are 2.38 Å apart."}, {"higher_by_eV": {"HSE06": 0.32}, "net_spin_μB": 1, "structure": "One Pt lies 1.89 Å along the normal and 0.14 Å sideways from a site of Pt, with 3 S at 2.25 and 2.33 (×2) Å and 1 Y at 2.75 Å. From it, that site's other neighbours are 2 S at 3.93 Å. One Y lies 0.76 Å along the normal and 0.65 Å sideways from a site of Pt, with 4 S at 2.68 (×2) and 2.91 (×2) Å and 5 Pt at 2.75, 3.06 (×2) and 3.65 (×2) Å. A site of S is empty, and around it Pt–Pt is 3.43 Å, against 3.53 Å in the perfect sheet. Those two sites are 2.38 Å apart."}]}, {"charge": -1, "method": "HSE06", "net_spin_μB": 0, "structure": "One Y lies 0.31 Å outwards from a site of S, with 3 Pt at 2.62 Å and 3 S at 3.36 Å.", "Bader_charges_e": ["Y +1.80"], "one_electron_levels_in_the_gap_eV": {"HSE06": ["0.07 (×3): filled, 69% on S, 31% on Pt", "0.63: filled, 72% on S, 24% on Pt", "0.67 (×2): filled, 66% on S, 24% on Pt, 10% on Y"], "r²SCAN+rVV10 with spin–orbit coupling": ["0.06: filled", "0.10 (×2): filled", "0.37: filled", "0.53: filled", "0.61: filled", "0.78: filled", "0.85: filled", "0.98: filled", "1.41: empty", "1.51: empty"]}, "charge_correction_eV": 0.63, "nearest_atoms": ["Y 0.00 0.00 1.51", "Pt 0.01 -2.11 -0.05", "Pt 1.83 1.05 -0.05", "Pt -1.82 1.05 -0.06", "S 1.74 -1.00 -1.19", "S 0.01 2.00 -1.20", "S -1.73 -1.01 -1.20", "S -1.78 3.05 1.18", "S -3.53 0.01 1.18", "S 1.76 -3.08 1.19", "S 3.55 0.02 1.19", "S 1.79 3.06 1.19", "S -1.75 -3.08 1.19"], "next_states_found": [{"higher_by_eV": {"HSE06": 0.1}, "net_spin_μB": 0, "structure": "One Pt lies 1.69 Å along the normal and 0.35 Å sideways from a site of Pt, with 3 S at 2.25, 2.31 and 2.41 Å and 1 Y at 2.63 Å. From it, that site's other neighbours are 2 S at 3.64 and 3.85 Å. One Y lies 0.78 Å along the normal and 0.67 Å sideways from a site of Pt, with 5 Pt at 2.63, 3.04 (×2), 3.60 and 3.68 Å and 4 S at 2.67, 2.71, 2.82 and 2.97 Å. A site of S is empty, and around it Pt–Pt is 3.41 Å, against 3.53 Å in the perfect sheet. Those two sites are 2.37 Å apart. Its moments are opposed (a broken-symmetry state), so this isn't a true gap between multiplets."}, {"higher_by_eV": {"HSE06": 0.11}, "net_spin_μB": 2, "structure": "One Pt lies 1.70 Å along the normal and 0.34 Å sideways from a site of Pt, with 3 S at 2.25, 2.31 and 2.41 Å and 1 Y at 2.63 Å. From it, that site's other neighbours are 2 S at 3.64 and 3.86 Å. One Y lies 0.77 Å along the normal and 0.67 Å sideways from a site of Pt, with 5 Pt at 2.63, 3.01, 3.07, 3.62 and 3.66 Å and 4 S at 2.68, 2.70, 2.82 and 2.99 Å. A site of S is empty, and around it Pt–Pt is 3.41 Å, against 3.53 Å in the perfect sheet. Those two sites are 2.38 Å apart."}]}, {"charge": -2, "method": "HSE06", "net_spin_μB": 1, "structure": "One Pt lies 1.68 Å along the normal and 0.32 Å sideways from a site of Pt, with 3 S at 2.25, 2.31 and 2.41 Å and 1 Y at 2.64 Å. From it, that site's other neighbours are 2 S at 3.60 and 3.81 Å. One Y lies 0.76 Å along the normal and 0.82 Å sideways from a site of Pt, with 5 Pt at 2.64, 2.90, 2.92, 3.64 and 3.75 Å and 4 S at 2.72, 2.78, 2.84 and 2.96 Å. A site of S is empty, and around it Pt–Pt is 3.49 Å, against 3.53 Å in the perfect sheet. Those two sites are 2.37 Å apart. Of the host's atoms, these have drawn apart: Pt–S from 2.38 to 2.85 Å and Pt–S from 2.38 to 2.87 Å.", "largest_moments_μB": ["Pt 0.48", "S 0.17", "S 0.05"], "Bader_charges_e": ["Pt -0.05", "Y +1.98"], "one_electron_levels_in_the_gap_eV": {"HSE06": ["0.11: up, filled, 68% on S, 32% on Pt", "0.58: up, filled, 58% on S, 41% on Pt", "0.86: up, filled, 65% on S, 33% on Pt", "0.94: up, filled, 57% on S, 40% on Pt", "1.14: up, filled, 66% on S, 32% on Pt", "0.08: down, filled, 71% on S, 28% on Pt", "0.13: down, filled, 68% on S, 32% on Pt", "0.17: down, filled, 66% on S, 33% on Pt", "0.65: down, filled, 59% on S, 41% on Pt", "0.90: down, filled, 68% on S, 29% on Pt", "1.14: down, filled, 65% on S, 32% on Pt", "2.22: down, empty, 53% on Pt, 46% on S"], "r²SCAN+rVV10 with spin–orbit coupling": ["0.08 (×2): filled", "0.14 (×2): filled", "0.21 (×2): filled", "0.57: filled", "0.61: filled", "0.81: filled", "0.84: filled", "0.90: filled", "1.11 (×2): filled", "1.47: empty"]}, "charge_correction_eV": 3.1, "nearest_atoms": ["Pt -0.69 0.58 -1.73", "Y 0.13 -0.08 0.69", "S -2.76 1.41 -1.47", "S 1.47 1.37 -1.51", "Pt 1.12 -2.71 -0.09", "Pt 2.92 0.28 -0.03", "S -0.63 -1.82 -1.43", "S -2.46 -0.85 1.33", "S -0.55 2.47 1.33", "S 2.89 -1.72 -1.22", "S 2.82 -3.78 1.11", "S 4.64 -0.73 1.18", "Pt -2.37 3.29 -0.01", "S -0.58 -3.79 1.08", "Pt -2.37 -2.77 -0.07", "Pt 1.20 3.31 -0.08", "Pt -4.16 0.25 0.04", "S 2.97 2.31 1.13"], "next_states_found": [{"higher_by_eV": {"HSE06": 1.04}, "net_spin_μB": 1, "structure": "One Y lies 0.34 Å outwards from a site of S, with 3 Pt at 2.63 Å and 9 S at 3.40 (×3) and 3.54 (×6) Å."}]}], "lowest_neutral_shapes_of_the_search": [{"method": "r²SCAN+rVV10, roughly, in the small cell", "above_the_lowest_eV": 0.0, "net_spin_μB": 1, "structure": "One Pt lies 1.67 Å along the normal and 0.33 Å sideways from a site of Pt, with 3 S at 2.23, 2.29 and 2.38 Å and 1 Y at 2.63 Å. From it, that site's other neighbours are 2 S at 3.70 and 3.84 Å. One Y lies 0.83 Å along the normal and 0.58 Å sideways from a site of Pt, with 5 Pt at 2.63, 3.13 (×2), 3.56 and 3.66 Å and 4 S at 2.64, 2.68, 2.88 and 2.99 Å. A site of S is empty, and around it Pt–Pt is 3.31 Å, against 3.52 Å in the perfect sheet. Those two sites are 2.39 Å apart."}, {"method": "r²SCAN+rVV10, roughly, in the small cell", "above_the_lowest_eV": 0.4, "net_spin_μB": 1, "structure": "One Y lies 0.45 Å outwards and 0.35 Å sideways from a site of S, with 3 Pt at 2.60 (×2) and 2.91 Å and 3 S at 3.21 (×2) and 3.36 Å."}], "run_times": ["r²SCAN+rVV10 single point in our DFT code (36 atoms): 13 s on 4 vCPUs (AMD EPYC).", "r²SCAN+rVV10 rough relaxations of the search, up to eight in turn, in our DFT code, 19 runs (36 atoms): 66 to 1,412 s each on 4 vCPUs (AMD EPYC 9755).", "relaxations with a learned potential, and not DFT (36 atoms): 11 s on one shared H100.", "r²SCAN+rVV10 single point in our DFT code, 7 runs (75 atoms): 23 to 124 s each on 16 vCPUs (AMD EPYC, AMD EPYC 9755).", "r²SCAN+rVV10 relaxation in our DFT code, 18 runs (75 atoms): 87 to 310 s each on 16 vCPUs (AMD EPYC 9755).", "HSE06 single point in our DFT code (75 atoms): 12 s on one H200.", "HSE06 relaxation in our DFT code, 23 runs (75 atoms): 11 to 25 s each on one H100.", "HSE06 search for a lower electronic state in our DFT code, 7 runs (75 atoms): 22 to 40 s each on one H100.", "r²SCAN+rVV10 search for a lower electronic state in our DFT code, 7 runs (75 atoms): 214 to 491 s each on 16 vCPUs (AMD EPYC 9755).", "screened hybrid single point in our DFT code (75 atoms): 20 s on one H200.", "screened hybrid single point with a search for a lower electronic state in our DFT code, 5 runs (75 atoms): 31 to 87 s each on one H100.", "rev-vdW-DF2 single point in our DFT code (75 atoms): 12 s on 16 vCPUs (AMD EPYC).", "rev-vdW-DF2 relaxation with a search for a lower electronic state in our DFT code, 5 runs (75 atoms): 106 to 237 s each on 16 vCPUs (AMD EPYC 9755).", "r²SCAN+rVV10 spin–orbit single point in our DFT code (75 atoms): 12 s on one H200.", "r²SCAN+rVV10 spin–orbit single point with a search for a lower electronic state in our DFT code, 5 runs (75 atoms): 15 to 30 s each on one H100."]}